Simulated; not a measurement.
{"formula": "Ge3As2Se6", "space_group": "R-3m", "property": "lattice thermal conductivity", "of": {"temperature_K": 300}, "method": {"name": "harmonic phonons by finite displacements in r²SCAN+rVV10", "program": "Our DFT code for the forces and phonopy 4.13 for the interpolation, with our own scripts for the force constants and sums", "known_error": "In our tests of r²SCAN, 11 of 136 crystals with a measured structure had an imaginary mode, and in 7 crystals whose lowest mode was at 20i to 73i cm⁻¹, VASP's lay within 9 cm⁻¹ of it."}, "caution": "Some of these results are doubtful; see the notes after them.", "values": {"conductivity_W_per_m_K": null}, "structure": {"cell": {"a": 3.868, "c": 57.085}, "sites": [["Ge", "3a", 0, 0, 0], ["Ge", "6c", 0, 0, 0.2751], ["As", "6c", 0, 0, 0.4504], ["Se", "6c", 0, 0, 0.0863], ["Se", "6c", 0, 0, 0.1919], ["Se", "6c", 0, 0, 0.3621]], "relaxed_in": "r²SCAN+rVV10", "starting_structure": "a calculated one from the Alexandria database"}, "ground_state": {"method": "r²SCAN+rVV10", "program": "our DFT code", "energy_above_hull_meV_per_atom": 112, "magnetic_order": "none"}, "notes_on_the_results": {"notes": ["No conductivity was calculated, since the Boltzmann equation needs every phonon to be real.", "There are imaginary modes at 4 of the 4 wavevectors that were calculated. The lowest calculated mode is 83i cm⁻¹ at Γ. It has 44% of its kinetic energy on Se, 30% on As and 26% on Ge, and moves the atoms mostly perpendicular to c. As moves furthest. So the crystal would distort at 0 K, unless zero-point motion prevents it. Heat can make such a structure stable, which harmonic phonons can't show.", "The remaining notes are on the crystal's structure and ground state.", "In r²SCAN+rVV10, a gap as narrow as this crystal's is often half the real one, or less."]}, "run_times": {"this_property": ["Our DFT code, r²SCAN+rVV10 single point, 43 runs: from 10 s (11 atoms, 392 k-points) to 1.8 min (22 atoms, 196 k-points) on 16 vCPUs (AMD EPYC), summing to 52 min.", "Our DFT code, r²SCAN DFPT permittivity and Born charges with their ground state (11 atoms, 196 k-points, 392-point k-mesh for the density and further k-points of its own for the field's response): 1.8 min on 16 vCPUs (AMD EPYC).", "phonopy, phonon spectrum and thermal properties from given force constants (11 atoms): 3 s on 4 vCPUs (AMD EPYC).", "phonopy, phonon density of states from given force constants (11 atoms): 2 s on 4 vCPUs (AMD EPYC).", "Together these used 14 vCPU-hours."]}}